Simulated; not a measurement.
{"formula": "TlMgTeI", "space_group": "P3m1", "property": "relaxed structure and formation energy", "method": {"name": "r²SCAN+rVV10", "program": "our DFT code"}, "notes": ["A learned potential took the relaxation's first steps, and DFT finished it. No distortion of lower symmetry was looked for, except any that an order of spins or orbitals brings, so the crystal may be unstable against one.", "The values with spin–orbit coupling rest on a further run, with no atom moved. All the others leave it out. In our tests on six compounds, our DFT code and VASP differed by 0.01 eV per atom on average in the coupling's effect on the formation energy.", "The hull is built from a list of measured and predicted phases of these elements, in the same method. Most of those were relaxed by a learned potential and then loosely by DFT, which in a few left the potential's cell as it was.", "Without spin–orbit coupling, which lowers free atoms of Tl, Pb, Bi and Po, the cohesive energy is too high.", "Our list of phases has no other structure of this formula, so none was compared.", "Without spin–orbit coupling, the gap in r²SCAN+rVV10 of a halide of Tl or Pb is typically about 10% too narrow.", "With spin–orbit coupling a gap in r²SCAN+rVV10 is usually too narrow, so it needn't be nearer the real one than the gap without."], "structure": {"cell": {"a": 4.543, "c": 8.291}, "sites": [["Tl", "1a", 0, 0, 0], ["Mg", "1b", "1/3", "2/3", 0.4072], ["Te", "1c", "2/3", "1/3", 0.2857], ["I", "1b", "1/3", "2/3", 0.7385]], "relaxed_in": "r²SCAN+rVV10", "before_relaxation": {"source": "a calculated one from the Alexandria database", "space_group": "P3m1", "cell": {"a": 4.623, "c": 8.36}, "sites": [["Tl", "1a", 0, 0, 0], ["Mg", "1b", "1/3", "2/3", 0.4077], ["Te", "1c", "2/3", "1/3", 0.2892], ["I", "1b", "1/3", "2/3", 0.7402]]}}, "values": {"formation_energy_eV_per_atom": -0.822, "energy_above_hull_meV_per_atom": 55, "cohesive_energy_eV_per_atom": 2.85, "band_gap_eV": 2.13, "gap_is_direct": false, "least_direct_gap_eV": 2.6, "density_g_per_cm3": 5.41, "volume_Å3_per_atom": 37.06, "magnetic_order": "none", "formation_energy_with_spin_orbit_eV_per_atom": -0.777, "band_gap_with_spin_orbit_eV": 1.75, "least_direct_gap_with_spin_orbit_eV": 2.35, "dimensions_of_bonding": 3, "is_polar": true, "nearest_neighbours_Å": {"Mg–I": 2.75, "Mg–Te": 2.81, "Tl–I": 3.4}, "neighbours": {"Tl": "3 I at 3.40 Å and 3 Te at 3.53 Å [TlI₃Te₃ octahedron, angles 80 to 98°]", "Mg": "1 I at 2.75 Å and 3 Te at 2.81 Å [MgITe₃ tetrahedron]", "Te": "3 Mg at 2.81 Å and 3 Tl at 3.53 Å", "I": "1 Mg at 2.75 Å and 3 Tl at 3.40 Å"}, "lowest_mixture_of_other_formulas": [{"formula": "TlI", "space_group": "Cmcm", "share_of_atoms": 0.5, "formation_energy_eV_per_atom": -0.724, "structure_is_from": "the Materials Project"}, {"formula": "MgTe", "space_group": "P6_3mc", "share_of_atoms": 0.5, "formation_energy_eV_per_atom": -1.029, "structure_is_from": "the Materials Project"}], "energy_above_that_mixture_meV_per_atom": 55}, "notes_on_the_results": {"notes": ["Through its 3 Te and 3 I, Tl shares edges with 6 Tl and 3 Mg, and corners with 6 Mg. Through its 3 Te and 1 I, Mg shares edges with 3 Tl, and corners with 6 Tl and 6 Mg (Mg–Te–Mg 108°).", "The formation energy is relative to hcp Tl, hcp Mg, trigonal Te and solid I₂.", "No moments survive from a start with parallel spins.", "The band gap is indirect, from A to L. The least direct gap lies at A."], "on_the_method": {"known_error": "On compounds with a large volume per atom in our tests, it missed measured formation enthalpies by 0.06 eV per atom and volumes by 1.7% on average. Its competing phases and elements may have used any of our builds. Put on one zero, their energies agreed within 0.13 meV per atom in nine of ten, but about one magnetic run in fifty ended in another state."}}, "run_times": {"relaxation_and_ground_state": ["The learned potential PET-MAD, first guess at the structure, which DFT may not use (4 atoms): 9 s on 4 vCPUs (AMD EPYC).", "Our DFT code, r²SCAN+rVV10 single point, 2 runs (4 atoms, 75 k-points): 7 s and 15 s (spin-polarised) on 4 vCPUs (Intel Xeon).", "Our DFT code, r²SCAN+rVV10 relaxation, 2 runs (4 atoms): 19 s (75 k-points, 5 steps) and 31 s (320 k-points, 4 steps) on 4 vCPUs (Intel Xeon).", "Our DFT code, r²SCAN+rVV10 single point with band energies, 2 runs (4 atoms, 75 k-points): 19 s (bands at 49 k-points) and 21 s (bands at 77 k-points) on 4 vCPUs (Intel Xeon).", "Our DFT code, r²SCAN+rVV10+SOC single point with band energies (4 atoms, 75 k-points, bands at 10 k-points): 16 s on 4 vCPUs (Intel Xeon).", "Our DFT code, r²SCAN+rVV10+SOC single point with band energies (4 atoms, 75 k-points, with a search for the band edges over many further k-points): 8 s on 16 vCPUs (Intel Xeon).", "Together these used 11 vCPU-minutes."]}}